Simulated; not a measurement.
{"formula": "YH3", "space_group": "Fm-3m", "property": "optical response and colour of a metal", "method": {"name": "r²SCAN", "program": "dft", "known_error": "In our tests on 21 metals, its reflectance near 633 nm missed the measured one by 4 percentage points in the median, but by 19 to 28 in copper, TiN and AuAl₂, and in an earlier test by 38 in VN."}, "notes": ["The spectrum is that of independent particles, without local fields or spin–orbit coupling. The free electrons' damping isn't calculated, but taken as 0.1 eV. The transitions between bands are smeared by 0.1 eV, and their lifetimes, which would smooth peaks and dips, are left out.", "A reflectance is a flat surface's at normal incidence, and the colour is that of its mirror reflection in daylight. They and ε are means over polarisations. The film is free-standing and has that mean ε, and the sunlight is AM1.5G. The sphere is far smaller than the wavelength, and a value for a range is a mean over photon energy."], "caution": "Some of these results are doubtful; see the notes after them.", "values": {"unscreened_plasma_energy_of_free_electrons_eV": null, "lowest_plasmon_eV": null, "interband_onset_eV": null, "reflectance_percent": {"450 nm": 39, "550 nm": 40, "633 nm": 41, "650 nm": 41}, "permittivity_at_633_nm": {"ε1": 10, "ε2": 13}, "interband_ε2": {"0.5 eV": 16, "0.75 eV": 8.2, "1 eV": 6.5, "1.25 eV": 6.4, "1.5 eV": 7.0, "2 eV": 13, "3 eV": 11, "5 eV": 5.8}, "colour_CIELAB": {"L*": 70, "a*": 1, "b*": 1, "C*": 1}, "sunlight_absorbed_by_an_opaque_piece_percent": 63, "daylight_through_a_10_nm_film_percent": 34, "absorption_of_a_small_sphere_in_water_um2_per_um3": {"400 to 700 nm": 13, "700 to 1350 nm": 3.9}, "mean_interband_ε2_from_800_to_2500_nm": 7.9}, "structure": {"cell": {"a": 5.157}, "sites": [["Y", "4a", 0, 0, 0], ["H", "4b", 0.5, 0.5, 0.5], ["H", "8c", 0.25, 0.25, 0.25]], "relaxed_in": "r²SCAN", "starting_structure": "a calculated one from the Materials Cloud three-dimensional crystals database, as copied in the data set Massive Atomic Diversity"}, "ground_state": {"method": "r²SCAN", "program": "dft", "energy_above_hull_meV_per_atom": 85, "magnetic_order": "none"}, "notes_on_the_results": {"notes": ["In this method it is a semimetal, whose few free carriers depend on how the Fermi level is smeared. Their plasma energy comes out about 1.5 eV, which is too rough to count as a value, and the plasmon gets none either.", "Up to 8 eV, the mean ε₂ of the transitions between bands has a local peak of 13 at 2.0 eV. It is already over 1 at 0.3 eV, the lowest energy that is looked at, so no onset is given.", "The absorption of a small sphere of it in water has no strong, clear peak between 0.5 and 5 eV, but rises to 60 μm² per μm³ by 5 eV. The sphere's plasmon needs ε₁ near −3.5 and a small ε₂.", "The remaining notes are on the crystal's structure and ground state.", "The crystal lies 85 meV per atom above another structure of this formula, a measured one (COD 1527835) in space group P-3c1."]}, "run_times": {"this_property": ["r²SCAN single point with independent-particle optics (4 atoms, 12×12×12 k-mesh, 27 bands, k·p interpolation between the k-points): 10 s on 4 vCPUs (AMD EPYC)."]}}